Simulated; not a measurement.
{"step": "SiHF* → SiF* + H*", "face": "W(110)", "about": "Part of a network of reactions for the thermal atomic layer deposition of W on itself. The slab was cut from the crystal at rev-vdW-DF2's lattice (a = 3.172 Å), and is 6.7 Å thick, with its lowest 50% of atoms held. In rev-vdW-DF2's tests of this slab with Cl, CO and an adatom, a finer k-mesh than the energies' moved an energy of adsorption by up to 0.04 eV (2.1%), a wider cell (where the site was the same) by 0.010 eV (0.5%), and more held layers by 0.02 eV (0.8%), where the percentages are of those energies' mean size.", "method": "Plane-wave PAW DFT in our DFT code. rev-vdW-DF2 made the structures and vibrations, from starts that learned potentials proposed, and r²SCAN+rVV10, optB88-vdW and RPBE are single points on those structures. optB88-vdW is close kin to rev-vdW-DF2, so their agreement shows little, and RPBE has no dispersion, so it binds large fragments too weakly. A star marks what is adsorbed. Each fragment is alone in its cell on a clean face, where a film that grows is crowded and rough. Energies are electronic, with no zero-point energy unless they say so. The slab is W64, with its lowest 32 atoms held, in a cell of 1.14 nm² by 22.5 Å, with a dipole correction. Its k-mesh is 3×3 for structures and 3×3 for energies, which are extrapolated from a Gaussian smearing of 0.2 eV. Each energy had a search for lower electronic states. rev-vdW-DF2's also tested for a magnet, and the other methods have spin only where it found one. Wavenumbers are with the slab held still, so by the reduced mass the stretch of a bond to one of its atoms is too low, by up to about half where that atom is much the lighter. Reactants and products are each at their lowest found, and apart, from runs that aren't among those timed here. Atoms count as bonded within 1.22 times the sum of their covalent radii plus 0.1 Å, and hollows of different stacking aren't told apart.", "search": "The learned potential PET-MAD began 18 scans and 40 guesses with the bonds half made, and refined the lowest, which it also tried at 24 other places. Another learned potential climbed from 32 copies of the lowest tops. DFT tried 2 of the lowest paths, and a lower one may exist. Moves between sites and conformers are taken to be faster than the step. One calculator jumped between all these structures, which is the likely cause of any warning on its trajectory's energy.", "known_errors": ["Against 15 barriers of small molecules on Ru, Rh, Ir and NiAl, derived from measurements (three are those of functionals that match molecular beams, one of them RPBE), the mean absolute error was 0.41 eV (46% of the mean size) in rev-vdW-DF2, 0.50 (55%) in r²SCAN+rVV10, 0.35 (39%) in optB88-vdW and 0.16 (18%) in RPBE. On average rev-vdW-DF2 put the 7 from the gas 0.56 eV (77%) too low, the 5 splittings on the surface 0.29 eV (31%) too low and the 3 recombinations 0.28 eV (22%) too high. In rev-vdW-DF2, 29 differences between them of over 0.2 eV (0.87 on average) were 58% off, and 86% had the right sign. So rev-vdW-DF2 missed our pass mark (0.2 eV and 25%, with differences under 50% off and 85% right in sign). RPBE met it. Trends between faces are barely tested. No measured case had a halogen, a precursor or a large ligand, or was on Mo or a silicide.", "A random 162 steps were searched again on PET-MAD alone, about three times as hard and from another seed. In rev-vdW-DF2 its top was over 0.1 eV lower (about 14% of a typical barrier) in 24, and that much higher in 11. Only 10 of the lower ones were converged saddles that lead to the products, and those were at most 0.5 eV lower.", "As a test of the program alone, VASP made r²SCAN+rVV10 single points on the same structures for 1099 steps of smaller fragments without spin. Its barriers differed from our DFT code's by a mean 0.004 eV (0.6% of their mean size), and by at most 0.03."], "outcome": "The top is a saddle that was converged on DFT's forces, with a negative curvature along its mode. DFT relaxations from its two sides gave the structures before and after it. Those could stop at 0.05 eV/Å, so either may be a shelf and no true minimum.", "top_above_the_reactants_eV": {"rev-vdW-DF2": 0.03, "r²SCAN+rVV10": 0.02, "optB88-vdW": 0.04, "RPBE": 0.03, "range": "0.02 eV, of values near zero (0.02 eV without RPBE)"}, "reaction_energy_eV": {"rev-vdW-DF2": -0.46, "r²SCAN+rVV10": -0.53, "optB88-vdW": -0.45, "RPBE": -0.46, "range": "0.08 eV, 17% of their mean size (0.08 eV without RPBE)", "signs": "agree"}, "rates": {"about": "By transition-state theory, at kT/h over the highest in free energy of the top and the two sides, with no tunnelling, diffusion or count of equivalent paths. Where two fragments meet, a constant is per site, and is to be multiplied by both coverages. The adsorbate's atoms vibrate harmonically on a rigid slab, with imaginary modes and those under 50 cm⁻¹ raised to that, which understates the entropy of what is loosely bound.", "°C": [200, 300, 400], "forward": {"rev-vdW-DF2_zero_point_change_to_the_top_eV": -0.05, "rev-vdW-DF2_prefactor_over_the_top_at_300_°C_per_s": "5.4e+12", "log10_rate_constant_per_s": {"rev-vdW-DF2": [12.9, 12.9, 13.0], "r²SCAN+rVV10": [13.0, 13.0, 13.0], "optB88-vdW": [12.8, 12.9, 12.9], "RPBE": [12.9, 12.9, 12.9], "range": [0.2, 0.1, 0.1], "range_without_RPBE": [0.2, 0.1, 0.1]}}, "backward": {"rev-vdW-DF2_zero_point_change_to_the_top_eV": -0.04, "rev-vdW-DF2_prefactor_over_the_top_at_300_°C_per_s": "1.3e+13", "log10_rate_constant_per_s": {"rev-vdW-DF2": [8.3, 9.2, 9.8], "r²SCAN+rVV10": [7.6, 8.6, 9.4], "optB88-vdW": [8.3, 9.2, 9.9], "RPBE": [8.2, 9.1, 9.8], "range": [0.7, 0.6, 0.5], "range_without_RPBE": [0.7, 0.6, 0.5]}}}, "in_rev-vdW-DF2": {"apart": {"SiHF*": "Si to 4 W; H to 1 W", "SiF*": "Si to 4 W", "H*": "H to 3 W"}, "along_the_path": {"before": {"eV_against_the_top_on_the_structures_mesh": -0.03, "parting_Si2–H3_Å": 1.74, "bonded": "Si to 4 W; H to 1 W"}, "top": {"eV_against_the_top_on_the_structures_mesh": 0.0, "parting_Si2–H3_Å": 1.99, "bonded": "Si to 4 W; H to 1 W"}, "after": {"eV_against_the_top_on_the_structures_mesh": -0.45, "parting_Si2–H3_Å": 3.38, "bonded": "Si to 4 W; H to 3 W"}}, "at_the_top": {"bonds_to_the_slab_Å": {"Si2–W(s)": [2.45, 2.45, 2.74, 2.96], "H3–W(s)": [1.8]}, "own_bonds_Å": {"F1–Si2": 1.61}, "bader_charge_e": -0.5, "bader_charges_e": {"F1": -0.86, "Si2": 0.7, "H3": -0.35}, "work_function_eV": {"clean": 5.02, "with_it": 5.24}, "d_band_centre_of_the_bonded_atoms_when_clean_eV": 0.0, "largest_move_of_a_slab_atom_Å": 0.09, "wavenumbers_cm-1": "477i 79 131 173 261 287 374 862 1666", "structure_Å": "F1 0.00 0.00 3.43; Si2 0.11 0.00 1.83; H3 -1.59 -1.03 1.70; W(s) 1.83 -1.23 0.08; W(s) 0.96 1.42 0.02; W(s) -0.95 -1.30 0.03; W(s) -1.80 1.39 0.04"}}, "run_times": ["a search for a fragment's poses with the learned potential PET-MAD (67 atoms): 141 s on 16 vCPUs (Intel Xeon).", "a search for a step's saddles with the learned potential PET-MAD (67 atoms): 458 s on 16 vCPUs (Intel Xeon).", "rev-vdW-DF2 search for a saddle and its ends in our DFT code, with the learned potential PET-MAD choosing the steps (67 atoms): 886 s on 16 vCPUs (AMD EPYC).", "rev-vdW-DF2 relaxation of a slab in our DFT code (64 atoms): 78 s on 16 vCPUs (Intel Xeon).", "rev-vdW-DF2 single point on a slab in our DFT code, with a search for lower electronic states, 3 runs (64 to 67 atoms): 35 to 337 s each on 16 vCPUs (AMD EPYC).", "r²SCAN+rVV10 single point on a slab in our DFT code, with a search for lower electronic states, 2 runs (64 to 67 atoms): 196 to 352 s each on 16 vCPUs (Intel Xeon).", "optB88-vdW single point on a slab in our DFT code, with a search for lower electronic states, 2 runs (64 to 67 atoms): 75 to 112 s each on 16 vCPUs (AMD EPYC, Intel Xeon).", "RPBE single point on a slab in our DFT code, with a search for lower electronic states, 2 runs (64 to 67 atoms): 36 to 92 s each on 16 vCPUs (AMD EPYC, Intel Xeon).", "searches for saddles and their ends with a learned potential, and not DFT (67 atoms): 14 s on one shared H100.", "rev-vdW-DF2 force constants of an adsorbate by finite differences in our DFT code (67 atoms): 1,197 s on 16 vCPUs (Intel Xeon)."]}